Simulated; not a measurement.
{"formula": "HfTa3C2", "space_group": "P-3m1", "property": "optical response and colour of a metal", "method": {"name": "r²SCAN", "program": "dft", "known_error": "In our tests on 21 metals, its reflectance near 633 nm missed the measured one by 4 percentage points in the median, but by 19 to 28 in copper, TiN and AuAl₂, and in an earlier test by 38 in VN."}, "notes": ["The spectrum is that of independent particles, without local fields or spin–orbit coupling. The free electrons' damping isn't calculated, but taken as 0.1 eV. The transitions between bands are smeared by 0.1 eV, and their lifetimes, which would smooth peaks and dips, are left out.", "A reflectance is a flat surface's at normal incidence, and the colour is that of its mirror reflection in daylight. They and ε are means over polarisations. The film is free-standing and has that mean ε, and the sunlight is AM1.5G. The sphere is far smaller than the wavelength, and a value for a range is a mean over photon energy.", "The lowest plasmon is taken as the first energy at which ε₁ rises through zero with an ε₂ under 2, or under 5 if that zero is sharp. The strongest peak of energy loss can lie far higher. Over 8 eV ε₁ often grazes zero, so the plasmon can be many eV wide, and another zero could have counted. Its energy hasn't been tested against measurement."], "values": {"unscreened_plasma_energy_of_free_electrons_eV": 3.06, "least_unscreened_plasma_energy_over_polarisations_eV": 2.84, "polarisation_of_plasmon_and_onset": "along c", "lowest_plasmon_eV": 21.39, "interband_onset_eV": null, "reflectance_percent": {"450 nm": 44, "550 nm": 47, "633 nm": 49, "650 nm": 49}, "permittivity_at_633_nm": {"ε1": 5.6, "ε2": 19}, "interband_ε2": {"0.5 eV": 47, "0.75 eV": 31, "1 eV": 22, "1.25 eV": 22, "1.5 eV": 21, "2 eV": 19, "3 eV": 14, "5 eV": 12}, "colour_CIELAB": {"L*": 74, "a*": 1, "b*": 3, "C*": 3}, "sunlight_absorbed_by_an_opaque_piece_percent": 49, "daylight_through_a_10_nm_film_percent": 26, "width_of_hyperbolic_range_eV": 0.0, "absorption_of_a_small_sphere_in_water_um2_per_um3": {"400 to 700 nm": 13, "700 to 1350 nm": 5.5}, "mean_interband_ε2_from_800_to_2500_nm": 26}, "structure": {"cell": {"a": 6.292, "c": 5.026}, "sites": [["Hf", "2d", "1/3", "2/3", 0.2719], ["Ta", "6i", 0.1663, 0.8337, 0.7558], ["C", "1a", 0, 0, 0], ["C", "3e", 0.5, 0, 0]], "relaxed_in": "r²SCAN", "starting_structure": "a calculated one from the Alexandria database"}, "ground_state": {"method": "r²SCAN", "program": "dft", "energy_above_hull_meV_per_atom": 35, "magnetic_order": "none"}, "notes_on_the_results": {"notes": ["The free electrons' plasma energy is 3.06 eV (2.8 across c and 3.4 along c). The plasmon is given for light polarised along c, where the crystal conducts best. That polarisation's ε₁ first rises through zero at 0.96 eV, but with an ε₂ of 26 that is too damped to count as a plasmon. The lowest zero that is sharp, or has little loss, is the plasmon at 21.39 eV.", "For light polarised along c, the ε₂ of the transitions between bands is already over 1 at 0.3 eV, the lowest energy that is looked at, so no onset is given. A clear window, in which it stays under 1 just above the plasmon, is looked for only where the plasmon lies under 5 eV.", "At 633 nm, depending on the polarisation, it reflects 51% across c and 46% along c, a contrast of 5 points.", "The absorption of a small sphere of it in water has no strong, clear peak between 0.5 and 5 eV, but rises to 39 μm² per μm³ by 5 eV. The sphere's plasmon needs ε₁ near −3.5 and a small ε₂.", "From 5.85 eV to 7.19 eV, ε₁ is negative for one polarisation and positive for another, and that is the widest of several such stretches. But to count as hyperbolic it has to be larger in size than ε₂ in both, and no such range is 0.05 eV wide. Within that stretch it comes nearest at 6.64 eV, where ε is −1.4 + 7.9i across c and 1.9 + 10i along c."]}, "run_times": {"this_property": ["r²SCAN single point with independent-particle optics (12 atoms, 432 k-points, 94 empty bands): 30 min on 4 vCPUs (AMD EPYC)."]}}